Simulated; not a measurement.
{"property": "core-level binding energies and their shifts (XPS)", "surface": "hydroxylated α-Al₂O₃(0001), with 5.1 terminal OH and 5.1 bridging OH per nm²", "species": "aniline (aniline), after a reaction on the surface. It has become C6H8N (with H from the slab, with no bond to the surface). Within the slab 1 O–H bond opened.", "structure_from": "r²SCAN+rVV10 in our DFT code relaxed it, after a search with a learned potential. That search was for the whole adsorbate and met this product on the way, so other products may lie lower, and the barrier to it wasn't calculated. In that functional it lies at -1.75 eV from the clean slab and the free adsorbate.", "series": ["Core levels of the products of the adsorption of aniline on α-Al₂O₃(0001), changing how the surface is ended"], "slab": "The slab was cut from the bulk crystal, with 4 Al–O₃–Al layers, of which the lowest is held. Water was split on it, at places that were sought with the learned potential PET-MAD and ranked in r²SCAN+rVV10. Its back has the same ending, which is held too. Here its cell has 35 H, 98 O, 56 Al, N and 6 C in all, on 1.37 nm², which makes 0.73 of the added species per nm².", "definition": "A binding energy is the energy that takes one electron out of that atom's core shell, with the other electrons relaxed and the nuclei held, as in the main line of an X-ray photoelectron spectrum (XPS). It counts from the clean face's vacuum level, with the substrate's own lines held where they are on the clean face, as spectra are aligned in practice. A measured spectrum counts from the sample's Fermi level, and so lies several eV lower, so it's the distances between the lines here, the substrate's included, that compare with one. A shift is this line less the other, so that a positive one is a higher binding energy. Its initial-state part is the change in the depth of the shell's Kohn–Sham level without a hole, and its final-state part is the rest, which is negative where the hole is better screened. Satellites, multiplets and vibrations are left out.", "method": "Plane-wave PAW DFT in VASP 6.6.1, in r²SCAN, HSE06 and PBEsol, all on that one structure, with a cutoff of 450 eV, real-space projectors, Gaussian smearing of 0.05 eV, the Γ point, and the Coulomb kernel cut off across the vacuum. The PAW files are H, O, Al_GW, N_GW and C. Each energy is the difference of two self-consistent total energies, with and without the hole (ΔSCF). The hole is spherical and has no spin, and the rest of the core is frozen. The runs have no spin. The electron leaves the slab. Our own classical correction turns the thin slab, with a hole in every cell, into a thick solid with one hole. It treats the hole as a charge in a layered dielectric (after Komsa and Pasquarello, Phys. Rev. Lett. 110, 095505, 2013), whose permittivity is the slab's own answer to a field in r²SCAN. With a hole the bands' fillings are held, with few or no empty bands, so VASP's warnings of too few bands and of their order are expected. The energy is minimised until a step gains under 3 meV, or for at most 16 steps (twice, if those still gain over 30), in PBEsol from the ground state's orbitals, and then in each other functional from the last one's. That aims at the state which grows out of the ground state, though where the hole pulls an empty level down, electrons can drift into it. Charges are Bader's, from critic2, and count the hole's own. They're only a rough guide to a shift, since a hole makes its atom's basin swell, and the border between two atoms of one element moves easily. So a species' gain of Bader electrons overstates what the hole draws from the slab, most of all where its atom is bonded to the surface. A bond here is a distance within about 0.4 Å of the sum of two covalent radii.", "scale": "The calculation gives only differences, so each functional is made to match one measured line of each element, which no shift depends on: N 1s at 405.52 eV in NH3 gas (as given by Jana and Herbert, 2023); C 1s at 290.84 eV in CH4 gas (as given by Wang and Chong, 2025); O 1s at 539.9 eV in H2O gas (as given by Ozaki et al., 2016); Al 2p3/2 at 72.7 eV from the Fermi level in aluminium (as given by Preobrajenski et al., 2021), with HSE06 made to match r²SCAN on AlCl3 gas instead. ", "known_errors": "Our lab check was on OH, water and small molecules on oxides, half of them on TiO₂. r²SCAN missed 14 measured shifts between two lines of one element in one sample by 0.30 eV on average, or 11% of their mean size (HSE06 by 0.31 eV and PBEsol by 0.29 eV), and by 1.1 at most, and had the right sign in 14 of the 14 of 0.2 eV or more. It missed 4 distances between lines of unlike elements by 0.34 eV on average, or 0.16% (HSE06 by 0.26 eV and PBEsol by 0.53 eV), and by 0.5 at most. That met our own marks. The scale of Al is set in a metallic crystal, and carries over to other materials less well. On such scales r²SCAN's binding energies of gases were off from measurements by -0.1 to +0.1 eV for Sn, -1.2 to -0.3 eV for Ti, -1.1 to -0.3 eV for Cr, +0.3 to +0.4 eV for Fe and +0.2 to +0.9 eV for Co (at most 0.3%), and no other element was tested. A distance between such a line and another element's has that error too, and shifts between like compounds should be surer. On the molecules by which we chose the PAW files, r²SCAN's shifts differed on average from those of all-electron PySCF, whose whole core relaxes, by 0.04 eV for N (1%; 8 molecules; 0.02 eV in the final-state part alone), 0.05 eV for C (1%; 10 molecules; 0.03 eV in the final-state part alone), 0.03 eV for O (2%; 8 molecules; 0.05 eV in the final-state part alone) and 0.15 eV for Al (6%; 6 molecules; 0.09 eV in the final-state part alone). In tests on a few insulators and semiconductors, a line moved by 0.03 eV on average and 0.16 at most with the holes twice as far apart, at the same coverage (21 holes, in PBEsol); by 0.03 eV on average and 0.10 at most with a thicker slab (9 holes, in PBEsol); by 0.01 eV on average and 0.08 at most with a finer k-mesh (15 holes, in PBEsol); by 0.03 eV on average and 0.13 at most with a cutoff of 600 eV and exact projectors (9 holes, in r²SCAN). Between our thin slabs of one compound, the distance of the substrate's own lines from each other varies by up to about 0.4 eV (0.7 in SrTiO₃). No shift of a surface species from a free molecule was checked against measurements, and such a one also has the error of the face's vacuum level. The lines are for this coverage, and include the field of the species in the other cells. In three PBEsol tests outside metals, a quarter of the coverage moved a line by 0.14 to 0.37 eV, or 14 to 27% of the species' change to the vacuum level. A line also depends on its structure: bonds 0.02 Å shorter moved one molecule's Hf 4f by 0.22 eV.", "substrate": {"about": "Its own lines are of a hole on one atom near the clean slab's middle, which is only 6 Å under its outermost atoms, moved by their initial-state shifts to the mean of that element's atoms there.", "binding_energy_eV": {"Al 2p3/2": {"r²SCAN": 79.81, "HSE06": 79.76, "PBEsol": 79.46}, "O 1s": {"r²SCAN": 536.52, "HSE06": 536.49, "PBEsol": 536.51}}, "electronic_permittivity_in_the_slab's_middle_in_r²SCAN": 3.1, "change_of_the_vacuum_level_from_the_clean_face's_in_r²SCAN_eV": -1.36}, "lines": [{"line": "N 1s", "atom": "N1", "which_is": "N in C6H8N (which has no bond to the surface), bonded to 3 H and C", "atoms_like_it_with_itself": 1, "bond_lengths_ang": {"H": [1.04, 1.05, 1.07], "C": [1.45]}, "hydrogen_bonds": ["donated to O, 1.63 Å from the H", "donated to O, 1.79 Å from the H", "donated to O, 1.70 Å from the H"], "height_over_the_clean_face's_outermost_heavy_atom_ang": 0.8, "binding_energy_eV": {"r²SCAN": 406.85, "HSE06": 406.99, "PBEsol": 406.69}, "shifts": [{"from": "free aniline's N bonded to 2 H and C", "eV": {"r²SCAN": 1.57, "HSE06": 1.71, "PBEsol": 1.38}, "initial-state_part_in_r²SCAN_eV": 2.53, "final-state_part_in_r²SCAN_eV": -0.96}], "in_r²SCAN": {"bader_charge_without_and_with_the_hole_e": [-1.31, -1.31], "species'_gain_of_bader_electrons_with_the_hole": 0.17, "correction_for_the_hole's_images_already_included_eV": 2.89}}, {"line": "C 1s", "atom": "C2", "which_is": "C in C6H8N (which has no bond to the surface), bonded to 2 C and N", "atoms_like_it_with_itself": 1, "bond_lengths_ang": {"C": [1.39, 1.39], "N": [1.45]}, "height_over_the_clean_face's_outermost_heavy_atom_ang": 2.3, "binding_energy_eV": {"r²SCAN": 292.27, "HSE06": 292.38, "PBEsol": 292.23}, "shifts": [{"from": "free aniline's C bonded to N and 2 C", "eV": {"r²SCAN": 0.93, "HSE06": 0.97, "PBEsol": 0.82}, "initial-state_part_in_r²SCAN_eV": 1.76, "final-state_part_in_r²SCAN_eV": -0.83}], "in_r²SCAN": {"bader_charge_without_and_with_the_hole_e": [0.31, -0.89], "species'_gain_of_bader_electrons_with_the_hole": 0.08, "correction_for_the_hole's_images_already_included_eV": 3.07}}, {"line": "C 1s", "atom": "C3", "which_is": "C in C6H8N (which has no bond to the surface), bonded to H and 2 C", "atoms_like_it_with_itself": 5, "bond_lengths_ang": {"H": [1.08], "C": [1.39, 1.39]}, "height_over_the_clean_face's_outermost_heavy_atom_ang": 4.2, "binding_energy_eV": {"r²SCAN": 291.26, "HSE06": 291.36, "PBEsol": 291.22}, "shifts": [{"from": "free aniline's C bonded to H and 2 C (the mean of 2 such atoms, at 290.08 eV in r²SCAN)", "eV": {"r²SCAN": 1.19, "HSE06": 1.22, "PBEsol": 1.08}, "initial-state_part_in_r²SCAN_eV": 1.79, "final-state_part_in_r²SCAN_eV": -0.6}], "in_r²SCAN": {"bader_charge_without_and_with_the_hole_e": [0.01, -1.23], "species'_gain_of_bader_electrons_with_the_hole": 0.06, "range_of_the_like_atoms'_initial-state_shifts_from_this_one_eV": [-0.09, 0.02], "correction_for_the_hole's_images_already_included_eV": 3.14}}, {"line": "O 1s", "atom": "O4", "which_is": "surface O bonded to 3 Al", "atoms_like_it_with_itself": 1, "bond_lengths_ang": {"Al": [1.74, 1.79, 1.87]}, "height_over_the_clean_face's_outermost_heavy_atom_ang": -2.4, "binding_energy_eV": {"r²SCAN": 535.94, "HSE06": 535.91, "PBEsol": 535.95}, "shifts": [{"from": "the substrate's own line", "eV": {"r²SCAN": -0.58, "HSE06": -0.57, "PBEsol": -0.56}, "initial-state_part_in_r²SCAN_eV": -0.82, "final-state_part_in_r²SCAN_eV": 0.24}], "in_r²SCAN": {"bader_charge_without_and_with_the_hole_e": [-1.66, -0.93], "correction_for_the_hole's_images_already_included_eV": 2.5}}], "agreement_of_the_functionals": {"shifts_whose_sign_they_agree_on": 4, "shifts_whose_sign_they_disagree_on": 0, "their_mean_span": "0.16 eV, or 15% of the shifts' mean size"}, "clean_face's_top_atoms'_binding_energies_in_r²SCAN_eV": ["O bonded to H and Al, 0.0 Å deep: 537.04", "O bonded to H and 3 Al, 2.2 Å deep: 539.09", "O bonded to 3 Al, 2.4 Å deep: 536.26"], "structure": {"about": "In Å, with z along the outward normal. The atoms with lines are numbered, and the rest of the species and the slab's nearest atoms follow.", "cell_ang": [[12.576, 0.0, 0.0], [-6.288, 10.891, 0.0], [0.0, 0.0, 28.0]], "atoms": ["N1 0.00 0.00 0.00", "C2 0.14 -0.09 1.44", "C3 1.04 -1.22 3.34", "O4 1.25 -0.63 -3.22", "H 0.96 0.19 -0.42", "C 0.89 -1.13 1.97", "C 0.45 -0.29 4.18", "C -0.30 0.75 3.64", "C -0.46 0.85 2.26", "H -0.66 0.75 -0.27", "H -0.35 -0.92 -0.37", "H 1.36 -1.85 1.30", "H 1.63 -2.03 3.76", "H 0.57 -0.37 5.25", "H -0.77 1.48 4.28", "H -1.04 1.66 1.82", "O 2.49 0.49 -0.88", "O -0.94 -2.46 -0.81", "Al 2.53 0.40 -2.64", "Al 1.65 -2.16 -4.07", "O -1.81 2.00 -0.83", "Al -0.16 -0.08 -4.32", "H 3.13 -0.04 -0.39", "H -0.61 -3.19 -0.28", "H -2.42 2.52 -0.31", "O 0.24 -1.65 -5.37", "O -1.33 -1.04 -3.22", "O -0.39 1.44 -3.20", "O 2.72 -1.18 -5.38", "O 0.52 -3.28 -3.24", "O 0.98 1.09 -5.38", "Al -0.89 -2.56 -2.55", "O 3.22 -2.61 -3.27", "O 4.08 -0.16 -3.24", "O 2.31 2.05 -3.25", "Al -1.86 2.06 -2.57", "Al 0.76 2.46 -4.10", "Al 4.25 -1.60 -4.45", "Al 2.51 0.46 -6.19"]}, "run_times": ["the ground state of a slab in VASP, in PBEsol and then r²SCAN and then HSE06, with its answer to a field (196 atoms): 2,621 s on 16 vCPUs (Intel Xeon).", "a core hole of a slab in VASP, in PBEsol and then r²SCAN and then HSE06, 4 runs (196 atoms): 1,548 to 2,182 s each on 16 vCPUs (AMD EPYC, Intel Xeon)."]}